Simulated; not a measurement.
{"material": "amorphous SiO₂/largely crystalline HfO₂ with an oxide layer of 75% Te and 25% Zr", "family": "dipole layers between amorphous silica and largely crystalline hafnia", "design": {"dopant": "Te", "codopant": "Zr", "share": 25}, "added_cations_1e14_per_cm2": {"Te": 5.44, "Zr": 1.81}, "method": "Learned potentials made this structure. NEP89 quenched the two films, and PET-MAD relaxed them, and then, with every mass set to 25 u, melted the middle of the stack at 5000 K, held it at 3200 K for 4.5 ps, cooled it to 1400 K in 9 ps and then to 100 K, and relaxed it. r²SCAN at 500 eV (PAW, Γ point, dipole correction) then relaxed it for up to 12 steps, towards 0.12 eV/Å. Atoms tagged 0 stayed where the potentials put them, and those tagged 2 moved as one body. The undoped stacks' and crystalline oxides' values were calculated beforehand in the DFT code, with the same PAW files. A threshold shift is the vacuum step of a blank, which is the same stack with a layer of HfO₂, less this stack's.", "check_against_measurements": "This method missed its check: for six elements, differences between mean shifts were 0.32 V off, where 0.25 was allowed and predicting no change gives 0.44. That supports a large change's direction, and not its size. The other quantities are unchecked. No measured shift was compared for Te. No measured shift was compared for Zr.", "limits": "There is no silicon channel, gate metal or fixed charge, and the layer was put at the interface by hand. The potentials have no explicit long-range electrostatics. PET-MAD's energies favour large dipoles more than r²SCAN's do, so it probably exaggerates differences between layers. The slab's free faces can set its gap. The melt's height is fixed by an assumed volume for each oxide, which the added thickness mostly repeats.", "note": "This is one small glass. Its step scatters from glass to glass by 0.6 to 1.2 V, depending on the layer, so only the mean of many is a prediction. A state's shares are as the DFT code divides it among the atoms, and another division would give other shares.", "zero_of_the_shifts": "The blank only adds HfO₂ to HfO₂, which should shift nothing, yet its vacuum step lies 0.26 ± 0.05 V from that of the stack with no layer, for an unknown cause. So the zero of these shifts is unsure by about that much, and those from the blank were mostly more negative than the measured ones.", "threshold_shift_of_all_cells_V": {"mean": -0.697, "standard_error": 0.067, "cells": 126, "mean_from_the_stack_with_no_layer": -0.439}, "r2SCAN": {"vacuum_step_hafnia_less_silica_eV": -0.301, "slab_gap_eV": 3.102, "highest_filled_state_shares": {"O": 0.96, "Si": 0.0, "Hf": 0.04, "Te": 0.0, "Zr": 0.0}, "lowest_empty_state_shares": {"O": 0.45, "Si": 0.0, "Hf": 0.08, "Te": 0.43, "Zr": 0.04}, "threshold_shift_V": -0.976, "largest_force_left_eV_per_angstrom": 1.03, "dopants": {"Te": {"effective_coordination_number": 3.08, "oxygen_bond_angstrom": 1.913, "share_of_its_oxygens_on_Si": 0.37, "share_of_its_oxygens_on_Hf": 0.53}, "Zr": {"effective_coordination_number": 6.12, "oxygen_bond_angstrom": 2.123, "share_of_its_oxygens_on_Si": 0.43, "share_of_its_oxygens_on_Hf": 0.57}}, "Si_O_Si_bridges": 42, "oxygens_on_one_Si": 13, "O_O_bonds": 0}, "structure_from_the_learned_potentials": {"cell_angstrom": [10.5, 10.5, 30.0], "elements": "O O O O O O Si O Si Si Si O O O O O Si Si Si O O O O O O Si Si Si O O O Si O O O O Si O O O O Si O O O O Si Si O O Si Si O O Si O O O O O Si Si Si Si O O O Si O O O Si O O Hf O O Hf Hf Hf O O O Hf O O O O Hf O O O Hf O O Hf O O O O Hf O Hf O O Hf O O O O O O Hf Hf Hf O Hf Hf O O O Hf Hf O Hf O O O Hf O Hf O O O O O O O O Hf Hf O O Hf O Te O Te O O O Te O O Te O O Te Zr O O Zr O Te O O O O", "tags": "010001100100101110101101100111011110100001101111011100001100000110101010222211121121122122122121222111221222211122111111122211121211212121222211111111111111111111111111", "positions_angstrom": [[2.609, 7.785, 8.306], [6.026, 4.99, 11.942], [5.663, 5.964, 8.523], [4.306, 8.141, 6.358], [8.296, 1.01, 6.194], [6.188, 7.691, 11.65], [9.018, 2.491, 11.163], [8.242, 5.737, 7.518], [5.286, 4.387, 8.456], [10.193, 3.222, 14.008], [10.488, 8.053, 6.472], [6.395, 3.799, 7.447], [1.531, 0.04, 13.803], [2.153, 3.563, 5.738], [5.274, 3.668, 9.888], [1.084, 9.8, 9.634], [1.199, 5.994, 11.304], [8.825, 5.439, 6.031], [1.266, 8.242, 9.129], [3.838, 4.085, 7.794], [5.436, 0.69, 10.63], [1.023, 7.084, 14.505], [0.274, 1.742, 6.027], [7.43, 2.753, 11.03], [3.018, 5.432, 14.722], [6.728, 1.001, 6.524], [0.624, 3.317, 6.272], [2.989, 9.882, 13.605], [7.818, 6.978, 9.753], [8.726, 8.478, 11.692], [6.477, 1.127, 8.152], [5.984, 0.035, 9.28], [0.101, 1.975, 14.903], [7.149, 9.534, 9.855], [5.204, 2.547, 12.329], [6.797, 8.0, 7.542], [0.655, 3.522, 9.438], [1.538, 8.068, 5.954], [9.853, 0.628, 8.222], [2.889, 5.972, 6.282], [6.051, 10.086, 6.1], [2.623, 6.965, 13.945], [1.22, 1.988, 9.646], [4.785, 4.361, 5.378], [3.837, 0.267, 12.553], [1.412, 4.707, 10.303], [5.268, 0.906, 12.236], [0.212, 0.682, 9.59], [9.567, 6.902, 5.734], [9.667, 3.527, 10.09], [7.424, 8.212, 10.724], [6.194, 6.422, 12.69], [9.976, 4.324, 5.702], [4.895, 9.647, 8.422], [7.15, 6.618, 8.335], [6.222, 2.207, 5.54], [2.969, 8.342, 13.124], [1.246, 7.364, 10.468], [7.487, 4.775, 5.268], [0.604, 3.731, 7.826], [3.409, 4.463, 6.26], [5.507, 8.925, 7.104], [6.265, 3.812, 5.827], [6.031, 3.514, 11.303], [2.34, 6.042, 12.472], [0.049, 7.833, 8.123], [9.334, 2.774, 12.709], [2.859, 7.511, 6.722], [1.064, 3.87, 13.32], [9.984, 9.557, 6.122], [9.591, 1.0, 10.756], [9.77, 0.587, 6.615], [8.849, 3.571, 22.718], [1.856, 8.822, 22.724], [7.099, 10.235, 23.203], [3.599, 1.176, 24.732], [1.414, 0.065, 19.35], [3.894, 9.226, 16.966], [3.234, 0.852, 19.301], [5.351, 2.323, 24.306], [3.53, 9.716, 20.894], [3.094, 0.634, 17.278], [3.604, 8.867, 24.683], [7.624, 7.938, 16.912], [8.121, 6.268, 18.268], [1.852, 6.1, 22.915], [7.102, 6.426, 24.727], [5.056, 7.151, 19.778], [7.101, 4.985, 23.201], [1.852, 3.572, 22.72], [5.543, 8.047, 16.822], [5.354, 3.569, 22.719], [3.6, 10.235, 23.206], [7.004, 4.682, 21.049], [8.851, 8.82, 22.721], [5.343, 3.401, 20.626], [0.102, 6.426, 24.729], [5.35, 0.848, 22.917], [7.101, 1.177, 24.727], [10.169, 8.456, 19.133], [8.683, 5.026, 16.555], [3.898, 4.823, 20.854], [8.85, 2.323, 24.302], [3.602, 3.618, 24.677], [2.27, 2.863, 18.822], [1.853, 7.571, 24.307], [1.851, 0.85, 22.916], [0.1, 1.178, 24.73], [3.603, 6.424, 24.728], [7.558, 3.419, 17.043], [5.291, 4.227, 15.757], [1.771, 6.803, 20.253], [0.101, 10.236, 23.205], [3.601, 4.985, 23.201], [6.861, 6.138, 19.761], [6.304, 0.594, 16.386], [8.723, 9.086, 20.569], [3.383, 6.119, 19.35], [0.036, 9.709, 21.236], [2.86, 2.621, 15.043], [5.598, 4.579, 18.769], [5.352, 7.572, 24.303], [1.851, 2.322, 24.305], [0.1, 8.868, 24.68], [5.488, 8.976, 20.526], [6.412, 2.117, 19.177], [0.887, 9.288, 16.442], [8.851, 0.847, 22.915], [1.644, 8.76, 20.435], [5.349, 8.82, 22.718], [7.041, 0.361, 18.401], [7.335, 7.595, 20.986], [5.352, 6.097, 22.912], [7.43, 8.817, 14.889], [7.099, 8.868, 24.677], [9.549, 7.101, 16.236], [7.101, 3.619, 24.679], [7.004, 10.216, 21.03], [0.098, 3.619, 24.676], [0.101, 4.987, 23.202], [8.852, 7.572, 24.306], [8.852, 6.099, 22.915], [8.536, 9.965, 16.919], [10.293, 10.148, 18.07], [5.119, 6.616, 13.843], [1.002, 7.356, 16.43], [6.401, 0.357, 13.273], [5.682, 3.215, 17.324], [10.44, 4.378, 17.588], [10.196, 6.031, 12.02], [5.021, 10.181, 18.802], [2.931, 3.85, 13.623], [9.416, 4.379, 14.825], [3.16, 7.63, 15.578], [0.414, 2.925, 18.702], [2.862, 8.37, 18.452], [4.067, 1.944, 20.667], [9.312, 7.332, 13.124], [4.867, 6.201, 15.908], [3.593, 5.75, 17.453], [0.346, 1.536, 17.365], [1.765, 1.004, 15.582], [7.062, 6.166, 15.991], [7.532, 0.183, 14.941], [7.188, 8.814, 18.812], [7.764, 6.282, 13.216], [8.872, 0.373, 19.324], [3.581, 10.15, 15.102]]}, "structure_after_r2SCAN": {"cell_angstrom": [10.5, 10.5, 30.0], "elements": "O O O O O O Si O Si Si Si O O O O O Si Si Si O O O O O O Si Si Si O O O Si O O O O Si O O O O Si O O O O Si Si O O Si Si O O Si O O O O O Si Si Si Si O O O Si O O O Si O O Hf O O Hf Hf Hf O O O Hf O O O O Hf O O O Hf O O Hf O O O O Hf O Hf O O Hf O O O O O O Hf Hf Hf O Hf Hf O O O Hf Hf O Hf O O O Hf O Hf O O O O O O O O Hf Hf O O Hf O Te O Te O O O Te O O Te O O Te Zr O O Zr O Te O O O O", "tags": "010001100100101110101101100111011110100001101111011100001100000110101010222211121121122122122121222111221222211122111111122211121211212121222211111111111111111111111111", "positions_angstrom": [[2.609, 7.785, 8.306], [6.101, 4.922, 11.82], [5.663, 5.964, 8.523], [4.306, 8.141, 6.358], [8.296, 1.01, 6.194], [6.182, 7.658, 11.579], [8.994, 2.396, 11.108], [8.242, 5.737, 7.518], [5.286, 4.387, 8.456], [10.17, 3.134, 13.902], [10.488, 8.053, 6.472], [6.395, 3.799, 7.447], [1.423, 0.025, 13.676], [2.153, 3.563, 5.738], [5.246, 3.609, 9.853], [1.116, 9.788, 9.605], [1.168, 5.964, 11.256], [8.825, 5.439, 6.031], [1.268, 8.229, 9.126], [3.838, 4.085, 7.794], [5.404, 0.659, 10.604], [1.015, 7.063, 14.418], [0.274, 1.742, 6.027], [7.414, 2.645, 10.916], [2.933, 5.331, 14.618], [6.728, 1.001, 6.524], [0.624, 3.317, 6.272], [2.866, 9.852, 13.433], [7.844, 6.986, 9.73], [8.718, 8.472, 11.687], [6.477, 1.127, 8.152], [5.99, 0.029, 9.27], [0.046, 1.946, 14.89], [7.165, 9.542, 9.841], [5.256, 2.485, 12.324], [6.797, 8.0, 7.542], [0.65, 3.487, 9.427], [1.538, 8.068, 5.954], [9.853, 0.628, 8.222], [2.889, 5.972, 6.282], [6.051, 10.086, 6.1], [2.614, 6.924, 13.86], [1.237, 1.964, 9.628], [4.785, 4.361, 5.378], [3.71, 0.299, 12.424], [1.398, 4.688, 10.253], [5.203, 0.842, 12.205], [0.236, 0.656, 9.574], [9.567, 6.902, 5.734], [9.666, 3.461, 10.08], [7.435, 8.214, 10.703], [6.185, 6.355, 12.573], [9.976, 4.324, 5.702], [4.895, 9.647, 8.422], [7.15, 6.618, 8.335], [6.222, 2.207, 5.54], [2.886, 8.308, 12.98], [1.231, 7.353, 10.457], [7.487, 4.775, 5.268], [0.604, 3.731, 7.826], [3.409, 4.463, 6.26], [5.507, 8.925, 7.104], [6.265, 3.812, 5.827], [6.042, 3.428, 11.245], [2.324, 5.974, 12.399], [0.049, 7.833, 8.123], [9.26, 2.634, 12.666], [2.859, 7.511, 6.722], [1.029, 3.738, 13.168], [9.984, 9.557, 6.122], [9.608, 0.922, 10.732], [9.77, 0.587, 6.615], [8.803, 2.923, 22.473], [1.81, 8.174, 22.48], [7.053, 9.588, 22.958], [3.553, 0.528, 24.487], [1.298, -0.098, 19.357], [4.001, 9.126, 16.667], [3.228, 0.229, 19.108], [5.305, 1.675, 24.061], [3.503, 9.129, 20.691], [3.136, 0.576, 17.148], [3.558, 8.219, 24.438], [7.595, 7.674, 16.719], [8.035, 5.858, 18.1], [1.806, 5.452, 22.67], [7.056, 5.779, 24.482], [4.92, 6.57, 19.536], [7.055, 4.338, 22.956], [1.806, 2.924, 22.475], [5.559, 7.818, 16.596], [5.308, 2.921, 22.474], [3.554, 9.587, 22.961], [6.94, 4.103, 20.776], [8.805, 8.172, 22.476], [5.265, 2.821, 20.423], [0.056, 5.778, 24.484], [5.303, 0.201, 22.672], [7.055, 0.529, 24.482], [10.253, 8.15, 18.692], [8.56, 4.74, 16.378], [3.884, 4.254, 20.734], [8.804, 1.676, 24.058], [3.556, 2.97, 24.432], [2.319, 3.305, 18.491], [1.807, 6.923, 24.062], [1.805, 0.202, 22.672], [0.054, 0.53, 24.485], [3.557, 5.777, 24.483], [7.443, 3.108, 16.773], [5.2, 3.983, 15.536], [1.863, 6.362, 19.756], [0.055, 9.589, 22.96], [3.555, 4.338, 22.956], [6.721, 5.568, 19.524], [6.075, 0.13, 16.275], [8.669, 8.511, 20.304], [3.296, 5.243, 19.074], [-0.012, 8.987, 20.975], [2.792, 2.545, 14.936], [5.347, 4.064, 18.532], [5.306, 6.924, 24.058], [1.805, 1.675, 24.06], [0.054, 8.22, 24.436], [5.426, 8.343, 20.314], [6.357, 1.705, 18.97], [0.68, 9.253, 16.219], [8.805, 0.199, 22.67], [1.638, 8.282, 20.107], [5.303, 8.172, 22.473], [6.988, -0.046, 18.342], [7.244, 7.028, 20.705], [5.306, 5.45, 22.668], [7.488, 8.634, 14.724], [7.052, 8.221, 24.432], [9.487, 6.899, 16.08], [7.055, 2.972, 24.434], [6.951, 9.619, 20.792], [0.052, 2.971, 24.431], [0.055, 4.339, 22.957], [8.806, 6.924, 24.061], [8.806, 5.451, 22.67], [8.438, 9.863, 16.808], [10.29, 10.048, 18.017], [5.038, 6.474, 13.666], [0.862, 7.349, 16.333], [6.246, 0.164, 13.251], [5.564, 2.851, 16.984], [10.258, 4.198, 17.46], [10.16, 5.995, 11.942], [5.048, 9.697, 18.644], [2.877, 3.767, 13.524], [9.41, 4.344, 14.638], [3.229, 7.551, 15.398], [0.504, 2.921, 18.624], [2.736, 8.562, 18.138], [3.881, 1.475, 20.388], [9.286, 7.271, 13.067], [4.833, 6.013, 15.734], [3.59, 5.54, 17.212], [0.432, 1.47, 17.374], [1.71, 0.922, 15.489], [7.0, 5.914, 15.826], [7.429, -0.015, 14.909], [7.235, 8.36, 18.6], [7.738, 6.244, 13.14], [8.815, -0.067, 19.289], [3.488, 10.104, 14.924]]}, "run_times": ["melt and quench of 2 cells with the learned potential PET-MAD, 64 runs (168 atoms): 2,189 to 7,628 s each on 4 vCPUs (AMD EPYC, Intel Xeon).", "r²SCAN relaxation, 128 runs (168 atoms): 124 to 956 s each on 16 vCPUs (AMD EPYC, Intel Xeon).", "HSE06 single point, 3 runs (168 atoms): 392 to 545 s each on 16 vCPUs (AMD EPYC)."]}